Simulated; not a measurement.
{"formula": "BaSr2GaO4F", "space_group": "I4/mcm", "property": "dielectric response", "method": {"name": "r²SCAN perturbation theory, at 0 K", "program": "dft", "known_error": "In our tests against measurements, in r²SCAN, electronic permittivities of main-group and closed-shell compounds were typically 4% too high (65 crystals), and static ones under 20 were 4% off (85, mostly measured at room temperature)."}, "notes": ["The indices and the reflectance, at normal incidence, hold well below the gap and above the vibrations, and the polarisability is by Clausius and Mossotti's relation. A single permittivity is a mean over directions, and the single index and the reflectance follow from the mean electronic permittivity. The principal indices are listed lowest first, and the birefringence is their spread.", "Tensors have x along a and y in the plane of a and b, and a Born tensor is that of the atom at its site's listed position, with a row for each direction of the field.", "The listed frequencies are harmonic, at Γ and transverse, with each degenerate set given once. Stability away from Γ wasn't calculated.", "The remaining notes are on the crystal's structure and ground state.", "The gap in r²SCAN is typically 20 to 30% too narrow, by our tests."], "values": {"static_permittivity": 14.3, "electronic_permittivity": 3.44, "ionic_permittivity": 10.8, "refractive_index": 1.85, "principal_refractive_indices": [1.853, 1.853, 1.854], "birefringence": 0.001, "reflectance_below_the_gap": 0.089, "electronic_polarisability_Å3_per_formula_unit": 14.6, "static_permittivity_tensor": [[14.7, 0, 0], [0, 14.7, 0], [0, 0, 13.4]], "electronic_permittivity_tensor": [[3.43, 0, 0], [0, 3.43, 0], [0, 0, 3.44]], "born_charges_e": [{"site": "Ba", "mean": 2.61, "tensor": [[2.76, 0, 0], [0, 2.76, 0], [0, 0, 2.31]]}, {"site": "Sr", "mean": 2.52, "tensor": [[2.44, 0.29, 0], [0.29, 2.44, 0], [0, 0, 2.66]]}, {"site": "Ga", "mean": 2.51, "tensor": [[2.4, 0, 0], [0, 2.4, 0], [0, 0, 2.74]]}, {"site": "O", "mean": -2.19, "tensor": [[-2.16, -0.17, -0.24], [-0.17, -2.16, -0.24], [-0.2, -0.2, -2.24]]}, {"site": "F", "mean": -1.41, "tensor": [[-1.41, 0.01, 0], [-0.01, -1.41, 0], [0, 0, -1.39]]}], "infrared_active_frequencies_cm-1": [99, 121, 156, 174, 198, 200, 207, 255, 260, 319, 330, 594, 608], "permittivity_that_each_adds": [0.99, 0.78, 1.47, 2.78, 0.09, 0.1, 1.99, 0.86, 0.45, 0.59, 0.27, 0.28, 0.2], "other_optical_frequencies_cm-1": [78, 88, 108, 114, 139, 153, 154, 162, 173, 175, 181, 210, 226, 233, 238, 288, 330, 340, 389, 393, 558, 625, 657, 659], "highest_polar_longitudinal_frequency_cm-1": 678}, "structure": {"cell": {"a": 6.904, "c": 11.424}, "sites": [["Ba", "4a", 0, 0, 0.25], ["Sr", "8h", 0.1676, 0.6676, 0], ["Ga", "4b", 0, 0.5, 0.25], ["O", "16l", 0.1432, 0.6432, 0.3576], ["F", "4c", 0, 0, 0]], "relaxed_in": "r²SCAN", "starting_structure": "a calculated one from the Materials Cloud three-dimensional crystals database, as copied in the data set Massive Atomic Diversity"}, "ground_state": {"method": "r²SCAN", "program": "dft", "energy_above_hull_meV_per_atom": 0, "magnetic_order": "none"}, "notes_on_the_results": {"notes": ["Of the 10.8 that the ions add to the mean permittivity, 2.78 comes from the vibration at 174 cm⁻¹ (kinetic energy 67% Sr and 18% O), 1.99 from that at 207 cm⁻¹ (41% Sr, 34% F and 22% O) and 1.47 from that at 156 cm⁻¹ (58% Sr, 28% Ga and 13% O). The lowest vibration that adds 0.1 or more is at 99 cm⁻¹ (64% Ba and 30% Sr), and adds 0.99. The polar vibrations' mean frequency, weighted by what each adds and taken over inverse squares, is 167 cm⁻¹.", "The lowest optical vibration's kinetic energy is 87% Ba, and the highest one's 100% O.", "The structure's symmetry forbids piezoelectricity."]}, "run_times": {"this_property": ["r²SCAN DFPT Γ-point phonons, permittivity and Born charges with their ground state (18 atoms, 32 k-points, 64-point k-mesh for the field's response in a reduced basis): 3.3 min on 16 vCPUs (AMD EPYC)."]}}